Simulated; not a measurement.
{"fragment": "N2", "formula": "N2", "covered_by": "Me-amd*, 4 in the cell, or 2.5 a nm²", "abbreviations": {"Me-amd": "N,N'-dimethylacetamidinate, C4H9N2"}, "face": "Rh(111)", "about": "Part of a network of reactions for the thermal atomic layer deposition of Rh on itself. The slab was cut from the crystal at rev-vdW-DF2's lattice (a = 3.811 Å), and is 6.6 Å thick, with its lowest 50% of atoms held. In rev-vdW-DF2's tests of this slab with Cl, CO and an adatom, a finer k-mesh than the energies' moved an energy of adsorption by up to 0.01 eV (0.6%), a wider cell (where the site was the same) by 0.04 eV (2.1%), and more held layers by 0.06 eV (3.0%), where the percentages are of those energies' mean size. The clean slab has no moment in rev-vdW-DF2, but r²SCAN+rVV10 has a magnetic state that is 3 meV an atom lower, which isn't used.", "method": "Plane-wave PAW DFT in our DFT code. rev-vdW-DF2 made the structures and vibrations, from starts that learned potentials proposed, and r²SCAN+rVV10, optB88-vdW and RPBE are single points on those structures. optB88-vdW is close kin to rev-vdW-DF2, so their agreement shows little. RPBE has no dispersion, so it binds large fragments too weakly, to the slab and to each other. A star marks what is adsorbed. Energies are electronic, with no zero-point energy unless they say so. PET-MAD ran with D3 dispersion. The slab is Rh100, with its lowest 50 atoms held, in a cell of 1.57 nm² by 25 Å, with a dipole correction. Its k-mesh is 2×2 shifted for structures and 3×3 for energies, which are extrapolated from a Gaussian smearing of 0.2 eV. Each energy had a search for lower electronic states. rev-vdW-DF2's also tested for a magnet, and the other methods have spin only where it found one. In a bond or a structure the slab's atoms are marked (s) and the layer's (l), and z is from the slab's highest atom under the layer alone. Atoms count as bonded within 1.22 times the sum of their covalent radii plus 0.1 Å, and hollows of different stacking aren't told apart. Wavenumbers are with the slab held still, so by the reduced mass the stretch of a bond to one of its atoms is too low, by up to about half where that atom is much the lighter. The layer is held still too, so the stretch of a heavy atom's bond to one of its light atoms can be several times too low. The layer's copies are spectators, and whatever the equation names is added to them. Every structure has that same count, which stay whole on the slab but are arranged anew, and its energy is taken against the layer alone, as its own search arranged it, which needn't be the lowest way. What is added can squeeze the spectators into the rest of a small cell, which can cost more than on a wide face at this coverage. Only a metal atom that is added, bare or in a complex, may bond to spectators, and not if one of its ligands is their like. Any other bond to one counts as another species, and so as another step. Whether such a layer would form, or last at a process's temperature, isn't tested here.", "the_layer_alone_in_rev-vdW-DF2": {"copies_by_their_bonds": {"N to 1 Rh (×2)": 4}}, "known_errors": ["Against 9 binding energies of H, O and small molecules on Ru, Rh and Ir, derived from measurements, the mean absolute error was 0.33 eV (29% of the mean size) in rev-vdW-DF2, 0.49 (43%) in r²SCAN+rVV10, 0.33 (29%) in optB88-vdW and 0.29 (25%) in RPBE. In rev-vdW-DF2, all of them were too strong. RPBE's error is mostly that of NH₃ and two alkanes, which it binds too weakly or not at all. In rev-vdW-DF2, 7 differences between them of over 0.2 eV (0.61 on average) were 25% off, and 100% had the right sign. So rev-vdW-DF2 missed our pass mark (0.2 eV and 25%, with differences under 50% off and 85% right in sign). Trends between faces are barely tested. No measured case had a halogen, a precursor or a large ligand, or was on Mo or a compound.", "That check is of clean faces. Among spectators only two values were checked, water's binding among O on Ru and CO's barrier to burning among O on Rh (with 0.44 of a layer, against the measured 0.5), and the mean absolute error was 0.18 eV (20% of the mean size) in rev-vdW-DF2, 0.33 (37%) in r²SCAN+rVV10, 0.18 (21%) in optB88-vdW and 0.27 (30%) in RPBE. These are too few for a pass.", "A lower arrangement may exist. A fragment that is no step's reactant has seldom had such a start.", "Of 161 random states and tops on covered faces, a search twice as long from another seed found one lower by over 0.1 eV for 29 (18%), by 1.12 eV at most, and only a higher one for 25. It found one for 1 of the 2 that had none.", "In 14 random cases with no spin in the narrower cells, VASP's r²SCAN+rVV10 gave the saddles' heights over their two ends within 0.008 eV of this program's on average (1.0% of their mean size), and 0.04 eV at worst."], "search": "The learned potential PET-MAD relaxed 73 starts, and then 32 changes to the lowest. Another learned potential relaxed the lowest again. DFT relaxed 4 of the proposed structures.", "reaction": "N2(g) → N2*", "its_energy_eV": {"covered": {"rev-vdW-DF2": -0.7, "r²SCAN+rVV10": -0.81, "optB88-vdW": -0.73, "RPBE": -0.08, "range": "0.73 eV, 126% of their mean size (0.11 eV without RPBE)", "signs": "agree"}, "clean": {"rev-vdW-DF2": -0.64, "r²SCAN+rVV10": -0.76, "optB88-vdW": -0.63, "RPBE": -0.21}}, "rise_from_the_clean_face_eV": {"rev-vdW-DF2": -0.06, "r²SCAN+rVV10": -0.05, "optB88-vdW": -0.1, "RPBE": 0.13, "range": "0.23 eV, of values near zero (0.05 eV without RPBE)", "signs": "differ, but only by RPBE's"}, "in_rev-vdW-DF2": {"bonded": "N to 1 Rh", "bonded_on_the_clean_face": "N to 1 Rh", "bonds_to_the_slab_Å": {"N2–Rh(s)": [1.9]}, "own_bonds_Å": {"N1–N2": 1.13}, "bader_charge_e": -0.29, "bader_charges_e": {"N1": -0.06, "N2": -0.23}, "work_function_eV": {"the_layer_alone": 3.09, "with_it": 3.2}, "wavenumbers_cm-1": "64 105 340 349 357 2084", "to_the_nearest_spectators_Å": ["N2–C(l) 3.08", "N1–H(l) 3.38", "N1–H(l) 3.53"], "structure_Å": "N1 0.00 0.00 3.07; N2 0.14 -0.13 1.96; Rh(s) 0.36 -0.31 0.08; C(l) 2.72 -1.67 2.65; H(l) -3.37 0.19 3.14; H(l) 1.69 3.10 3.08"}, "notes": ["Some of the clean face's values are from a cell of another width."], "run_times": ["a search for a fragment's layers with the learned potential PET-MAD (220 atoms): 6,507 s on 16 vCPUs (AMD EPYC).", "anneals by molecular dynamics, and relaxations with a learned potential, and not DFT (160 atoms): 91 s on one shared H100.", "relaxations with a learned potential, and not DFT, 2 runs (160 to 162 atoms): 2 s each on one shared H100.", "rev-vdW-DF2 relaxation of a slab in our DFT code, 9 runs (160 to 162 atoms): 219 to 811 s each on 16 vCPUs (AMD EPYC, Intel Xeon).", "rev-vdW-DF2 single point on a slab in our DFT code, with a search for lower electronic states, 3 runs (160 to 162 atoms): 145 to 1,406 s each on 16 vCPUs (AMD EPYC, Intel Xeon).", "a search for a fragment's poses with the learned potential PET-MAD (102 atoms): 152 s on 16 vCPUs (AMD EPYC).", "a search for a fragment's poses among spectators with the learned potential PET-MAD (162 atoms): 966 s on 16 vCPUs (Intel Xeon).", "r²SCAN+rVV10 single point on a slab in our DFT code, with a search for lower electronic states, 2 runs (160 to 162 atoms): 426 to 510 s each on 16 vCPUs (AMD EPYC, Intel Xeon).", "optB88-vdW single point on a slab in our DFT code, with a search for lower electronic states, 2 runs (160 to 162 atoms): 123 to 178 s each on 16 vCPUs (AMD EPYC, Intel Xeon).", "RPBE single point on a slab in our DFT code, with a search for lower electronic states, 2 runs (160 to 162 atoms): 175 to 191 s each on 16 vCPUs (AMD EPYC, Intel Xeon).", "rev-vdW-DF2 force constants of an adsorbate by finite differences in our DFT code (162 atoms): 560 s on 16 vCPUs (AMD EPYC)."]}